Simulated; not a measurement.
{"formula": "VMo2O6", "space_group": "P4_2/mnm", "property": "surface energy and work function", "of": {"face": "(1 0 0)", "termination": "3 O, with VMo2 at 1.00 Å beneath it as cut"}, "method": {"name": "r²SCAN on a slab", "program": "dft", "known_error": "In our r²SCAN tests on four faces of Fe and Ni, work functions were 0.25 to 1.0 eV too low, and Fe's mean surface energy matched measurement; other magnets' are untested."}, "notes": ["The slab was started in the crystal's magnetic order, and no other was tried at the face.", "The surface stress is rough: in our test on one face of a metal, it went from 0.8 to 1.9 N/m with the mesh and the thickness.", "The moments are sizes, for each element's outermost atoms, however deep those lie. Each is within a sphere whose radius is about 0.4 of its atom's shortest bond, so a change in that bond at the face changes the value by that alone.", "The cut breaks 9.9 Mo–O (1.98 Å) and 5.0 V–O (1.86 Å) bonds per nm², for the two new faces together.", "In r²SCAN+U (U = 1 eV on V and 2.7 eV on Mo) the crystal is a metal. Here it's relaxed and cut without the U, which our slabs keep only for closed shells, or for magnets with a clear gap. The slab's d or f electrons may still have settled in other orbitals than the crystal's, which isn't checked directly.", "The slab's atoms weren't shaken in DFT, so any distortion that orders the orbitals at the face may have been missed. In our tests with a U on six faces whose ions have a choice of orbitals, shaking lowered two surface energies, by 12 and 23%.", "The slab is bare and stoichiometric. A learned potential (PET-OMat) chose its cut and starting positions, from which r²SCAN relaxed it. A reconstruction may have been missed, and no other thickness was tried.", "The remaining notes are on the crystal's structure and ground state.", "Without a U, r²SCAN can turn an insulating oxide or halide with moments into a metal.", "r²SCAN can give a metal moments that are too large, or that the real one lacks, and can choose the wrong order."], "values": {"surface_energy_J_per_m2": 1.13, "work_function_eV": 5.82, "tensile_surface_stress_averaged_over_directions_N_per_m": -0.6, "outer_atoms_move_out_from_slab_middle_A": {"O": 0.11}, "moment_within_spheres_of_topmost_atoms_μB": {"V": 1.13}, "their_moment_within_spheres_in_the_crystal_μB": {"V": 1.14}}, "structure": {"cell": {"a": 4.738, "c": 8.512}, "sites": [["V", "2a", 0, 0, 0], ["Mo", "4e", 0, 0, 0.3487], ["O", "4f", 0.278, 0.278, 0], ["O", "8j", 0.2943, 0.2943, 0.3306]], "relaxed_in": "r²SCAN", "starting_structure": "a calculated one from the Alexandria database", "slab": {"atoms": 54, "thickness_A": 14.2, "surface_cell": {"a": 4.74, "b": 8.51, "gamma": 90.0}}}, "ground_state": {"method": "r²SCAN", "program": "dft", "energy_above_hull_meV_per_atom": 29, "magnetic_order": "antiferromagnetic"}, "run_times": {"this_property": ["The learned potential PET-OMat, first guess at the structure, which DFT may not use (18 atoms): 8 s on 4 vCPUs (Intel Xeon).", "The learned potential PET-OMat, screening and relaxations of candidate slabs, 4 runs: from 81 s (at most 96 atoms, 1 face) to 4.8 min (at most 96 atoms, 8 faces) on 16 vCPUs (AMD EPYC), summing to 13 min.", "r²SCAN relaxation in a fixed cell, 4 runs (spin-polarised, cell with vacuum): from 2.1 min (36 atoms, 64 k-points, 9 steps) to 13 min (54 atoms, 40 k-points, 24 steps) on 16 vCPUs (AMD EPYC), summing to 23 min.", "r²SCAN single point, 8 runs (spin-polarised): from 40 s (18 atoms, 1,152 k-points) to 3.8 min (54 atoms, 84 k-points, cell with vacuum) on 16 vCPUs (AMD EPYC), summing to 16 min.", "Together these used 14 vCPU-hours.", "These runs were for 4 cuts of its faces together."]}}